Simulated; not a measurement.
{"formula": "C5H3N3O2", "space_group": "P2_1/c", "property": "effective masses", "method": {"name": "r²SCAN+rVV10 without spin–orbit coupling or phonons, as the bare bands' conductivity masses, averaged over each edge's carriers at 300 K", "program": "The DFT code and BoltzTraP2 26.3.1"}, "notes": ["A carrier's mass is the harmonic mean over directions.", "The distance to the next band is the least at one k-point, among the states within 0.1 eV of the edge.", "Coordinates of k are in the reciprocal axes of the conventional cell.", "The remaining notes are on the crystal's structure and ground state.", "In a crystal of molecules, the gap in r²SCAN+rVV10 was typically 35 to 45% narrower than by G₀W₀ in our tests."], "caution": "Some of these results are doubtful; see the notes after them.", "structure": {"cell": {"a": 8.902, "b": 6.569, "c": 11.853, "beta": 131.56}, "sites": [["C", "4e", 0.1406, 0.0404, 0.2449], ["C", "4e", 0.2104, 0.5328, 0.6749], ["C", "4e", 0.2101, 0.7358, 0.6485], ["C", "4e", 0.2791, 0.1136, 0.126], ["C", "4e", 0.3557, 0.6744, 0.5395], ["H", "4e", 0.1554, 0.6497, 0.1793], ["H", "4e", 0.2774, 0.5446, 0.0663], ["H", "4e", 0.4082, 0.1239, 0.031], ["O", "4e", 0.2803, 0.2011, 0.6413], ["O", "4e", 0.4275, 0.741, 0.488], ["N", "4e", 0.081, 0.1059, 0.2994], ["N", "4e", 0.2757, 0.6984, 0.0806], ["N", "4e", 0.3473, 0.0288, 0.0608]], "relaxed_in": "r²SCAN+rVV10", "starting_structure": "a measured one from the Crystallography Open Database"}, "values": {"electron_mass_mₑ": 2.1, "electron_masses_by_direction_mₑ": {"at 9° from c": 1.4, "along b": 2.0, "at 9° from the normal to the bc plane": 5.6}, "electron_density_of_states_mass_mₑ": 2.2, "effective_density_of_conduction_states_at_300_K_per_cm3": 7.9e+19, "conduction_bottom_at": "zone-boundary point k = (0.5, 0, 0)", "distance_to_the_next_conduction_band_eV": 0.16, "hole_mass_mₑ": 3.4, "hole_masses_by_direction_mₑ": {"at 2° from c": 1.7, "at 2° from the normal to the bc plane": 6.8, "along b": 7.0}, "hole_density_of_states_mass_mₑ": 3.7, "effective_density_of_valence_states_at_300_K_per_cm3": 1.8e+20, "valence_top_at": "zone-boundary point k = (0.5, 0, 0)", "distance_to_the_next_valence_band_eV": 0.14}, "ground_state": {"method": "r²SCAN+rVV10", "program": "dft", "energy_above_hull_meV_per_atom": 173, "magnetic_order": "none"}, "notes_on_the_results": {"on_the_method": {"known_error": "We have no test on crystals of molecules or on bands as narrow as its holes', whose masses depend strongly on the functional, and whose real carriers often hop as small polarons."}}, "run_times": {"this_property": ["r²SCAN+rVV10 single point with band energies, 5 runs (52 atoms, 16 k-points): from 17 s (bands at 39 k-points) to 57 s (bands at 320 k-points) on 16 vCPUs (AMD EPYC), summing to 3.2 min.", "BoltzTraP2, band interpolation and Boltzmann transport (52 atoms, 7 bands, 525 irreducible k-points): 4 s on 4 vCPUs (AMD EPYC).", "Together these used 52 vCPU-minutes."]}}